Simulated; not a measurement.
{"formula": "AgAuBr4", "space_group": "C2/c", "property": "Mössbauer parameters", "of": {"nucleus": "197Au"}, "method": {"name": "r²SCAN+rVV10", "program": "dft", "known_error": "Those of linear gold(I) were 11 to 38% too small, and those of square-planar gold(III) up to 1.9 mm/s off, most of all where the measured one is near zero."}, "notes": ["Spin–orbit coupling is left out, which can move the gradients at and beside Au. In our tests it moved some heavy elements' by next to nothing, and Bi's in Bi₂Se₃ by over half.", "The remaining notes are on the crystal's structure and ground state.", "r²SCAN+rVV10 puts Cu's and Ag's filled d levels too high, so such a compound's gap is typically 1 to 2 eV too narrow, and can close."], "values": {"sites": {"Au": {"isomer_shift_mm_per_s": null, "quadrupole_splitting_mm_per_s": 0.18, "Vzz_1e21_V_per_m2": 1.63, "asymmetry": 0.5, "Vzz_axis": "at 85° to its shortest bond (to Br)"}}}, "structure": {"cell": {"a": 15.937, "b": 4.142, "c": 12.123, "beta": 123.81}, "sites": [["Ag", "4e", 0, 0.2249, 0.25], ["Au", "4c", 0.25, 0.25, 0], ["Br", "8f", 0.0824, 0.2007, 0.9644], ["Br", "8f", 0.177, 0.431, 0.2952]], "relaxed_in": "r²SCAN+rVV10", "starting_structure": "a calculated one from the Open Quantum Materials Database"}, "ground_state": {"method": "r²SCAN+rVV10", "program": "dft", "energy_above_hull_meV_per_atom": 0, "magnetic_order": "none"}, "notes_on_the_results": {"notes": ["The parameters are for atoms at rest. Velocities are for the γ ray of 77.3 keV. The splitting has the sign of eQVzz, for the ground level's tabulated quadrupole moment Q of +547 mb (Stone, IAEA, INDC(NDS)-0833, 2021).", "At Au the isomer shift comes out as +0.24 mm/s.", "By Löwdin's projections in the DFT code, Au's d orbitals hold 9.38 electrons, and dxy + dx²−y² − (dxz + dyz)/2 − dz² is +0.19, with z along the axis of Vzz. These counts move charge from anions to cations, so they compare only between sites with like neighbours, and to about 0.03 electron. A positive imbalance makes Vzz more positive, but uneven p orbitals, which aren't counted, often outweigh it.", "The isomer shift is against a source in Pt, from the density at the nucleus by a straight line that is fitted to the measured shifts of 12 sites. It misses those by nearly a fifth of their range, so the shift isn't given as a value."]}, "run_times": {"this_property": ["r²SCAN+rVV10 single point with electric field gradients (12 atoms, 120 k-points): 38 s on 4 vCPUs (Intel Xeon).", "r²SCAN+rVV10 single point (12 atoms, 120 k-points): 13 s on 16 vCPUs (Intel Xeon).", "Together these used 6.0 vCPU-minutes."]}}